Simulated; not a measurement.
{"formula": "KI", "space_group": "Fm-3m", "property": "the elastic constants, and the bulk, shear and Young's moduli", "method": {"name": "small strains, starting from the crystal as relaxed in revPBE", "program": "our DFT code", "run_in": "revPBE", "as_run": ["Our DFT code strained the relaxed crystal, in revPBE."], "in_general": "The cell is strained slightly along each independent direction, its atoms are relaxed, and the elastic constants are read from the stresses, in the ground state's own method and magnetic order. The moduli are Hill's means for a dense polycrystal at 0 K. They say how a perfect crystal gives at first, and nothing of when it yields or breaks. Our DFT code, VASP or ABINIT gives the forces and stresses, and our own scripts fit the constants to them. Outside our DFT code they also relax the atoms, and they correct VASP's stress for its cutoff."}, "notes": ["Our DFT code strained the relaxed crystal, in revPBE."], "values": {"bulk_modulus_in_GPa": 8, "shear_modulus_in_GPa": 5, "Young's_modulus_in_GPa": 12}, "structure": {"cell": {"a": 7.393}, "sites": [["K", "4a", 0, 0, 0], ["I", "4b", 0.5, 0.5, 0.5]], "relaxed_in": "revPBE", "starting_structure": "a measured one from the Crystallography Open Database"}, "notes_on_the_results": {"notes": ["Elastic constants in GPa (atoms relaxed under strains of about 1%): C₁₁ = 17.2, C₁₂ = 3.7, C₄₄ = 3.8.", "A polycrystal, by Hill's mean: bulk modulus 8.2 GPa, shear modulus 4.8 GPa, Young's modulus 12.1 GPa, Poisson's ratio 0.26."]}, "run_times": {"this_calculation": ["Our DFT code, revPBE relaxation in a fixed cell for the elastic constants, 2 runs (2 atoms, 6×6×6 k-mesh, 1 step): 2 s each on 4 vCPUs (Intel Xeon)."]}}